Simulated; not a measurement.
{"formula": "EuIr2", "space_group": "Fd-3m", "property": "phonon-limited electrical resistivity", "method": {"name": "Harmonic phonons and their coupling to each spin's electrons by linear response in PBEsol, without spin–orbit coupling, and then the Boltzmann equation with the spins held in the ground state's order, whose result our own script scales to the converged plasma energies", "program": "dft", "known_error": "It leaves out magnons and disorder of the spins, and in our tests it gave 0.24 to 0.79 times the measured resistivities of seven magnets that are ordered at 300 K, and Fe's current a polarisation of 21%, against 77% measured in a film (arXiv:2412.20531), but no crystal in those tests has f electrons among its bands."}, "notes": ["The mesh of phonons stands for a supercell 13 Å wide.", "The current is shared between the spins by Ziman's formula, as if only phonons scattered, and no collision flipped a spin.", "Magnons and disorder of the spins are left out. They add to the resistivity and mix the two spins' currents, the more so the nearer the ordering temperature is, which isn't calculated here. PBEsol treats the f electrons of Eu as ordinary band electrons, which is wrong where they are nearly localised. Spin–orbit coupling, which mixes the spins, is left out too, and may matter with Ir.", "A magnet's phonons are interpolated plainly, with no correction from the mesh for the Fermi surface, which can put λ a fifth or more off.", "These numbers are for spins that are held in order, which can itself make directions differ. If the real crystal orders only below 300 K, or not at all, then at 300 K its current isn't polarised, and any disordered moments may scatter more than the phonons do.", "It's in PBEsol since we don't run r²SCAN's linear response on magnets.", "The remaining notes are on the crystal's structure and ground state.", "r²SCAN puts Eu's filled 4f levels too high, which narrows the gap of a compound of divalent Eu or closes it, and its volume can be 5% too small. It also binds trivalent Eu too weakly, by about 0.6 eV for each Eu atom beyond its usual error, in our test against measurement.", "r²SCAN can give a metal moments that are too large, or that the real one lacks, and can choose the wrong order."], "caution": "Some of these results are doubtful; see the notes after them.", "structure": {"origin_choice": 2, "cell": {"a": 7.616}, "sites": [["Eu", "8a", 0.125, 0.125, 0.125], ["Ir", "16d", 0.5, 0.5, 0.5]], "relaxed_in": "r²SCAN", "starting_structure": "a calculated one from the Materials Project"}, "values": {"resistivity_300K_microohm_cm": 63, "current_weighted_mean_free_path_300K_nm": 2.9, "currents_spin_polarisation_towards_the_majority_percent": -24, "carriers_by_spin": {"majority": {"plasma_energy_eV": 2.2, "states_at_fermi_level_per_eV_per_atom": 1.45, "electron_phonon_coupling_lambda": 0.71, "transport_electron_phonon_coupling": 0.76}, "minority": {"plasma_energy_eV": 2.5, "states_at_fermi_level_per_eV_per_atom": 0.23, "electron_phonon_coupling_lambda": 0.56, "transport_electron_phonon_coupling": 0.59}}}, "ground_state": {"method": "r²SCAN", "program": "dft", "energy_above_hull_meV_per_atom": 0, "magnetic_order": "ferromagnetic"}, "notes_on_the_results": {"notes": ["The values aren't for the structure given, but for the one to which it relaxes again in PBEsol, where its volume is 2.7% smaller. The moments within its atoms' spheres are 5% below the ground state's, and its net moment is 6.25 μB per formula unit, against the ground state's 6.17.", "The mean free path is so short that a real crystal's resistivity would begin to saturate.", "Any mean free path isn't scaled to the converged plasma energies, and its convergence wasn't checked. With an eighth of the points on the mesh for the Fermi surface, the resistivity differs by 1%. For a spin that carries much of the current, the density of states on the mesh for the Fermi surface is 3% below the converged one, so λ is probably about as much too low. The phonons' own mesh wasn't refined. At q = (0.5, 0.5, 0.5) in the reciprocal axes of the cell that is given, where a distortion would double the primitive cell, the phonons are merely interpolated, so an instability there could be missed."]}, "run_times": {"this_property": ["PBEsol single point, 2 runs (6 atoms, spin-polarised): 6 s (5×5×5 k-mesh) and 11 s (9×9×9 k-mesh) on 4 vCPUs (AMD EPYC).", "PBEsol relaxation (6 atoms, 7×7×7 k-mesh, spin-polarised, 4 steps): 11 s on 4 vCPUs (AMD EPYC).", "PBEsol DFPT electron–phonon coupling with its ground state and Boltzmann resistivity (6 atoms, 432 k-points, 16-point q-mesh, 8,192-point fine k- and q-mesh, spin-polarised): 10 min on 60 vCPUs (Intel Xeon).", "Together these used 10 vCPU-hours."]}}